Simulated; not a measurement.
{"material": "amorphous Si₅₂Al₄₈ oxynitride with 8% N", "family": "silicate glasses and oxynitrides", "design": {"base": "Al", "second": "Si", "second_percent": 52, "third": null, "third_percent": 0, "fourth": null, "fourth_percent": 0, "nitrogen": 8}, "nominal_atomic_percent": {"Al": 17.83, "N": 5.03, "O": 57.83, "Si": 19.31}, "method": "One cell of this glass, which learned potentials quenched from the melt and DFT then relaxed. One cell's values scatter about the glass's. Springs kept the hot anions from pairing. So fast a quench leaves more disorder than a real glass has, and the composition may really crystallise or unmix. VASP then calculated the cells in r²SCAN+rVV10 at one k-point, without spin. A cell counts as relaxed if no force is over 0.15 eV/Å. A learned potential proposes how the ions follow a strain or a field, and directions in which it slides are pinned. That can leave one cell's modulus a fifth too high. The moduli are Voigt's averages, an upper bound. Neighbours are counted within 1.32 times the cation's usual distance to its three nearest anions, and their means are over the cations. The mean bond length averages each kind of bond's median. The formation energy is from the elements' crystals and molecules, whose runs had their own cutoff and k-meshes, with no correction. The electrons' responses are plain r²SCAN's. The spectrum is of independent electrons on a finer mesh, with the empty bands raised by HSE06's shift. Tauc's line is fitted where α is 30,000 to 200,000 per cm, and no gap is given where it ends well below the cells' lowest transitions. The index is at 633 nm, from ε∞ in a finite field, with that spectrum's dispersion.", "check_against_measurements": {"summary": "Against measurements on dense films and bulk glasses of oxides and oxynitrides, this method's mean error, and its root-mean-square error in a change, were: density 1% low and 5% (45 cases); Young's modulus 18% low and 21% (29 cases); index 1% high and 3% (34 cases); dielectric constant κ 3% low and 37% (76 cases); Tauc gap 13% low and 23% (31 cases, and 1 with no value). Over amorphous materials of all sorts, they were 1% high and 2% for 50 bond lengths, and 1% high and 13% for 53 coordination numbers. No formation energy or thermal conductivity was compared.", "properties": {"density": {"bar": "met", "least_change_taken_as_resolved": "12%"}, "Young's modulus": {"bar": "missed, with an error in a change of 21% (23% among films), against a bar of 11% and 64% for predicting no change", "least_change_taken_as_resolved": "26%"}, "refractive index": {"bar": "missed, with an error in a change of 4.1% among films, against a bar of 3.5% and 19% for predicting no change", "least_change_taken_as_resolved": "7%"}, "dielectric constant κ": {"bar": "missed, with an error in a change of 37% (45% among films), against a bar of 15% and 90% for predicting no change", "least_change_taken_as_resolved": "57%"}, "Tauc gap": {"bar": "missed, with an error in a change of 23%, against a bar of 9% and 39% for predicting no change", "least_change_taken_as_resolved": "26%"}, "mean bond length": {"bar": "missed, with an error in a change of 2.7% among films, against a bar of 2% and 22% for predicting no change", "least_change_taken_as_resolved": "4%"}, "mean coordination number": {"bar": "missed, with an error in a change of 13% (15% among films), against a bar of 10% and 69% for predicting no change", "least_change_taken_as_resolved": "17%"}}}, "atoms_in_the_cell": {"Al": 19, "N": 5, "O": 59, "Si": 19}, "density_g_per_cm3": 2.72, "mean_coordination": 4.158, "mean_bond_length_angstrom": 1.724, "formation_energy_ev_per_atom": -2.88, "static_dielectric_constant": 6.59, "refractive_index": 1.614, "tauc_gap_ev": 5.766, "electronic_dielectric_constant": 2.567, "hse06_gap_between_levels_at_gamma_ev": 4.95, "failures": ["It gave no elastic constants. They came out unstable, which this method's noise can cause."], "structure_from_the_learned_potential": {"cubic_cell_side_angstrom": 10.807, "positions_angstrom": {"Al": [[10.391, 6.843, 10.591], [6.171, 3.429, 8.44], [6.825, 6.215, 4.681], [2.967, 2.27, 3.664], [7.892, 6.608, 1.52], [1.597, 0.528, 7.665], [9.186, 3.699, 4.247], [1.808, 8.486, 0.975], [9.443, 1.832, 10.15], [7.483, 6.184, 9.609], [9.65, 1.946, 2.325], [0.432, 0.971, 4.82], [3.245, 10.373, 5.294], [10.222, 8.907, 3.333], [4.967, 4.145, 5.492], [2.227, 7.771, 3.701], [8.276, 10.405, 0.935], [6.287, 8.645, 9.899], [7.149, 0.433, 8.089]], "N": [[7.257, 0.851, 6.254], [1.747, 10.335, 0.585], [6.251, 3.486, 6.647], [8.73, 1.31, 8.492], [2.461, 2.006, 1.911]], "O": [[2.921, 7.92, 7.905], [5.575, 5.182, 4.294], [0.915, 8.348, 2.579], [4.866, 10.549, 5.771], [6.516, 7.338, 5.965], [7.427, 2.818, 4.386], [1.005, 4.289, 2.061], [8.56, 9.13, 2.315], [10.57, 2.95, 8.789], [0.677, 10.752, 8.955], [9.575, 6.62, 1.27], [5.809, 1.564, 8.75], [6.292, 2.84, 1.984], [7.127, 7.375, 0.123], [4.333, 3.443, 8.873], [0.198, 5.318, 10.028], [6.102, 0.72, 3.705], [7.134, 4.598, 9.162], [10.686, 2.227, 0.891], [2.266, 6.073, 3.497], [8.385, 0.866, 2.085], [8.174, 2.737, 0.087], [6.627, 7.306, 8.558], [10.611, 10.356, 4.156], [2.191, 7.377, 10.45], [8.852, 3.575, 2.464], [7.176, 9.472, 4.653], [0.287, 1.376, 6.658], [3.485, 9.143, 4.034], [3.83, 4.8, 6.599], [10.314, 2.241, 3.963], [7.286, 7.14, 3.188], [9.764, 7.588, 4.382], [3.094, 1.331, 7.933], [10.709, 4.962, 4.35], [3.319, 8.109, 1.912], [3.798, 1.201, 10.473], [4.664, 2.73, 4.184], [4.019, 10.749, 1.958], [6.507, 9.584, 7.908], [8.63, 8.364, 7.106], [4.561, 8.436, 9.944], [8.407, 5.313, 4.795], [2.287, 0.932, 4.662], [9.226, 6.871, 9.145], [1.791, 3.304, 10.44], [9.745, 0.085, 10.783], [2.116, 3.587, 4.355], [0.36, 8.185, 7.738], [9.048, 2.967, 6.282], [1.71, 7.758, 5.426], [7.111, 10.073, 10.508], [2.066, 9.974, 6.605], [0.058, 8.582, 10.713], [3.915, 5.918, 9.091], [1.871, 4.406, 8.134], [10.018, 6.148, 6.657], [5.818, 9.045, 2.44], [7.236, 5.075, 1.08]], "Si": [[7.013, 8.164, 7.235], [4.174, 1.756, 9.03], [1.41, 4.771, 3.564], [1.331, 2.996, 1.156], [9.807, 6.176, 5.055], [2.945, 0.657, 0.961], [9.809, 2.099, 7.509], [6.107, 2.3, 3.461], [1.748, 8.331, 6.9], [7.621, 3.565, 1.329], [0.883, 4.094, 9.35], [9.768, 7.394, 7.678], [7.204, 8.782, 3.209], [0.38, 10.164, 10.411], [3.462, 4.716, 8.127], [4.229, 9.269, 2.528], [7.404, 2.496, 6.037], [3.414, 7.45, 9.41], [6.329, 10.797, 5.161]]}}, "structure_relaxed_by_dft": {"cubic_cell_side_angstrom": 10.795, "positions_angstrom": {"Al": [[10.372, 6.839, 10.587], [6.162, 3.431, 8.419], [6.813, 6.193, 4.683], [2.971, 2.265, 3.658], [7.879, 6.602, 1.532], [1.588, 0.531, 7.652], [9.174, 3.681, 4.251], [1.803, 8.472, 0.979], [9.441, 1.823, 10.123], [7.471, 6.174, 9.625], [9.639, 1.954, 2.31], [0.435, 0.975, 4.801], [3.241, 10.362, 5.294], [10.212, 8.887, 3.339], [4.956, 4.134, 5.472], [2.226, 7.757, 3.7], [8.26, 10.398, 0.949], [6.284, 8.64, 9.892], [7.143, 0.439, 8.075]], "N": [[7.258, 0.851, 6.237], [1.745, 10.321, 0.593], [6.246, 3.49, 6.629], [8.716, 1.319, 8.471], [2.464, 2.012, 1.904]], "O": [[2.92, 7.906, 7.897], [5.563, 5.166, 4.268], [0.913, 8.332, 2.581], [4.863, 10.531, 5.768], [6.492, 7.315, 5.966], [7.423, 2.812, 4.372], [0.99, 4.284, 2.064], [8.556, 9.114, 2.321], [10.564, 2.95, 8.769], [0.672, 10.773, 8.958], [9.563, 6.61, 1.283], [5.805, 1.568, 8.731], [6.284, 2.843, 1.977], [7.117, 7.382, 0.142], [4.322, 3.442, 8.846], [0.197, 5.326, 10.006], [6.099, 0.708, 3.693], [7.129, 4.591, 9.149], [10.675, 2.227, 0.872], [2.272, 6.063, 3.492], [8.376, 0.863, 2.106], [8.17, 2.716, 0.085], [6.622, 7.297, 8.564], [10.593, 10.333, 4.17], [2.189, 7.364, 10.445], [8.837, 3.578, 2.458], [7.171, 9.447, 4.664], [0.29, 1.374, 6.637], [3.473, 9.136, 4.032], [3.832, 4.81, 6.578], [10.315, 2.241, 3.94], [7.278, 7.12, 3.19], [9.746, 7.576, 4.389], [3.089, 1.333, 7.907], [10.699, 4.95, 4.356], [3.315, 8.096, 1.913], [3.793, 1.199, 10.452], [4.662, 2.716, 4.179], [4.022, 10.736, 1.951], [6.502, 9.578, 7.905], [8.613, 8.35, 7.094], [4.556, 8.439, 9.933], [8.395, 5.3, 4.796], [2.283, 0.925, 4.649], [9.203, 6.868, 9.148], [1.794, 3.313, 10.421], [9.723, 0.08, 10.778], [2.116, 3.576, 4.356], [0.356, 8.182, 7.739], [9.046, 2.971, 6.253], [1.703, 7.741, 5.422], [7.098, 10.067, 10.51], [2.061, 9.961, 6.602], [0.061, 8.571, 10.702], [3.918, 5.909, 9.088], [1.865, 4.418, 8.109], [10.005, 6.133, 6.665], [5.812, 9.031, 2.456], [7.235, 5.075, 1.041]], "Si": [[6.993, 8.151, 7.233], [4.169, 1.755, 9.009], [1.408, 4.763, 3.567], [1.333, 3.002, 1.151], [9.794, 6.16, 5.06], [2.942, 0.66, 0.96], [9.8, 2.099, 7.487], [6.108, 2.29, 3.452], [1.744, 8.321, 6.897], [7.613, 3.562, 1.313], [0.879, 4.098, 9.33], [9.752, 7.385, 7.68], [7.201, 8.762, 3.218], [0.377, 10.157, 10.409], [3.457, 4.723, 8.105], [4.223, 9.257, 2.529], [7.399, 2.495, 6.025], [3.414, 7.441, 9.406], [6.326, 10.781, 5.154]]}}, "run_times": ["melt and quench on the learned potential PET-MAD-S 1.6 (with VASP's single points, to correct its pressure), 6 runs (97 to 102 atoms): 4,628 to 7,487 s each on 4 vCPUs (AMD EPYC).", "r²SCAN+rVV10 relaxation in VASP, 6 runs (97 to 102 atoms): 222 to 410 s each on 16 vCPUs (AMD EPYC, Intel Xeon).", "r²SCAN response to a field in VASP, 4 runs (97 to 102 atoms): 711 to 1,221 s each on 16 vCPUs (AMD EPYC, Intel Xeon).", "r²SCAN response to a field in VASP (again, by damped steps, as the Born charges had missed their sum rule), 2 runs (97 to 102 atoms): 886 to 1,601 s each on 16 vCPUs (AMD EPYC).", "r²SCAN+rVV10 force constants in VASP, 4 runs (97 to 102 atoms): 492 to 578 s each on 16 vCPUs (AMD EPYC).", "r²SCAN+rVV10 elastic constants in VASP, 5 runs (97 to 102 atoms): 504 to 928 s each on 16 vCPUs (AMD EPYC, Intel Xeon).", "HSE06 levels in VASP, 4 runs (97 to 102 atoms): 73 to 162 s each on 16 vCPUs (AMD EPYC, Intel Xeon).", "r²SCAN optical spectrum in VASP, 4 runs (97 to 102 atoms): 435 to 549 s each on 16 vCPUs (AMD EPYC).", "r²SCAN+rVV10 elastic constants in VASP, with no result: 918 s on 16 vCPUs (Intel Xeon)."]}